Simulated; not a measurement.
{"formula": "Cs4AuI3", "space_group": "Cmmm", "property": "Mössbauer parameters", "of": {"nucleus": "197Au"}, "method": {"name": "r²SCAN+rVV10", "program": "dft", "known_error": "Those of linear gold(I) were 11 to 38% too small, and those of square-planar gold(III) up to 1.9 mm/s off, most of all where the measured one is near zero."}, "notes": ["Spin–orbit coupling is left out, which can move the gradients at and beside Au and I. In our tests it moved some heavy elements' by next to nothing, and Bi's in Bi₂Se₃ by over half.", "Where the asymmetry is near 1, the signs and Vzz's axis say little.", "The line was fitted to shifts from −1.47 to +2.45 mm/s, so one outside that range may be further off.", "The remaining notes are on the crystal's structure and ground state.", "In our tests on compounds of Rh, Ir, Pd, Pt or Au with oxygen or a halogen, the gap in r²SCAN+rVV10 was typically 30 to 50% narrower than HSE06's, which may itself be too wide."], "structure": {"cell": {"a": 10.69, "b": 15.109, "c": 5.342}, "sites": [["Cs", "4g", 0.2615, 0, 0], ["Cs", "4j", 0, 0.2564, 0.5], ["Au", "2c", 0.5, 0, 0.5], ["I", "2d", 0, 0, 0.5], ["I", "4e", 0.25, 0.25, 0]], "relaxed_in": "r²SCAN+rVV10", "starting_structure": "a calculated one from the Alexandria database"}, "values": {"sites": {"Au": {"isomer_shift_mm_per_s": null, "quadrupole_splitting_mm_per_s": -0.07, "Vzz_1e21_V_per_m2": -0.59, "asymmetry": 0.85, "Vzz_axis": "along a"}}}, "ground_state": {"method": "r²SCAN+rVV10", "program": "dft", "energy_above_hull_meV_per_atom": 66, "magnetic_order": "none"}, "notes_on_the_results": {"notes": ["The parameters are for atoms at rest. Velocities are for the γ ray of 77.3 keV. The splitting has the sign of eQVzz, for the ground level's tabulated quadrupole moment Q of +547 mb (Stone, IAEA, INDC(NDS)-0833, 2021).", "At Au the isomer shift comes out as +8.32 mm/s.", "By Löwdin's projections in the DFT code, Au's d orbitals hold 9.85 electrons, and dxy + dx²−y² − (dxz + dyz)/2 − dz² is 0.00, with z along the axis of Vzz. These counts move charge from anions to cations, so they compare only between sites with like neighbours, and to about 0.03 electron. A positive imbalance makes Vzz more positive, but uneven p orbitals, which aren't counted, often outweigh it.", "The isomer shift is against a source in Pt, from the density at the nucleus by a straight line that is fitted to the measured shifts of 12 sites. It misses those by nearly a fifth of their range, so the shift isn't given as a value."]}, "run_times": {"this_property": ["r²SCAN+rVV10 single point with electric field gradients (8 atoms, 96 k-points): 34 s on 4 vCPUs (Intel Xeon).", "r²SCAN+rVV10 single point (8 atoms, 96 k-points): 41 s on 4 vCPUs (Intel Xeon).", "Together these used 5.0 vCPU-minutes."]}}